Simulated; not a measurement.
{"formula": "LiTbO2", "space_group": "Pnma", "property": "Bader charges", "method": {"name": "r²SCAN, with Bader's analysis of the density", "program": "our DFT code", "known_error": "In our tests on ten compounds of lanthanides with 4f in the core, our DFT code's charge on the lanthanide was 0.03 to 0.08 e higher than VASP's, and no other element's differed by more."}, "notes": ["Sites are numbered by element in the order of the structure's list, and are given only where an element's atoms differ by 0.05 e or more.", "A Bader charge is not an oxidation state: in a salt it's usually smaller, and in an alloy it also counts how the atoms share the space.", "Our own script averages the atoms' charges, and gives any maximum of the density on a bond between two like atoms of a non-metal or metalloid to those atoms.", "The remaining notes are on the crystal's structure and ground state.", "Tb is calculated as trivalent, with its 4f electrons held in the core, so their moment and levels are left out. Its PAW file is pslibrary's, regenerated with an added f projector that was set by agreement with VASP.", "Tb's filled 4f level can really lie above the anions' bands, and narrow the gap greatly.", "The gap in r²SCAN is usually too narrow, unless a real 4f level lies inside it."], "caution": "The crystal's structure or ground state is in some doubt; see the notes after the results.", "values": {"mean_charges_e": {"Li": 0.88, "Tb": 2.14, "O": -1.51}, "charges_of_unlike_sites_e": {"O1": -1.55, "O2": -1.47}, "mean_basin_volumes_Å3": {"Li": 3.1, "Tb": 14.1, "O": 16.5}}, "structure": {"cell": {"a": 11.23, "b": 3.39, "c": 5.283}, "sites": [["Li", "4c", 0.0657, 0.25, 0.0961], ["Tb", "4c", 0.3596, 0.25, 0.0453], ["O", "4c", 0.0268, 0.25, 0.743], ["O", "4c", 0.2036, 0.25, 0.3029]], "relaxed_in": "r²SCAN", "starting_structure": "a calculated one from the Materials Project"}, "ground_state": {"method": "r²SCAN", "program": "our DFT code", "energy_above_hull_meV_per_atom": 0, "magnetic_order_without_4f_moments": "none"}, "notes_on_the_results": {"notes": ["The remaining notes are on the crystal's structure and ground state.", "Only estimates put some other structures of this formula higher, so one may still be lower. They rest on stored DFT results in VASP's r²SCAN, shifted by a fit to the scale of our DFT code's r²SCAN. Only the shift depends on structures that a learned potential relaxed."]}, "run_times": {"this_property": ["Our DFT code, r²SCAN single point with Bader charges (16 atoms, 216 k-points): 17 s on 4 vCPUs (AMD EPYC)."]}}